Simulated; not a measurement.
{"formula": "ZnSe", "space_group": "P6_3mc", "property": "piezoelectric response", "method": {"name": "r²SCAN, from the Berry phases and stresses of strained cells, the Born charges and the vibrations at Γ, at 0 K", "program": "dft", "known_error": "In our tests of r²SCAN on three crystals like wurtzite, d₃₃ was 2 to 20% from the measured one, and a soft crystal's coefficients, or those whose electrons' and atoms' parts largely cancel, can be much further off."}, "notes": ["The coefficients are the independent ones of one domain, in Voigt's notation, with x along a and y in the plane of a and b. e is for a held strain, and d for a free crystal. Both change sign in the inverted crystal.", "The remaining notes are on the crystal's structure and ground state.", "A crystal with this formula and space group has been made, but this one began from another, predicted structure, and needn't have the same arrangement of atoms.", "The gap in r²SCAN is typically 20 to 30% too narrow, by our tests."], "caution": "Some of these results are doubtful; see the notes after them.", "structure": {"cell": {"a": 4.004, "c": 13.112}, "sites": [["Zn", "2a", 0, 0, 0], ["Zn", "2b", "1/3", "2/3", 0.2498], ["Se", "2a", 0, 0, 0.187], ["Se", "2b", "1/3", "2/3", 0.4374]], "relaxed_in": "r²SCAN", "starting_structure": "a calculated one from the Alexandria database"}, "values": {"largest_longitudinal_e_C_per_m2": 0.03, "largest_longitudinal_d_pC_per_N": 0.4, "largest_shear_d_pC_per_N": 0.9, "size_of_hydrostatic_d_pC_per_N": 0.3, "largest_longitudinal_g_mV_m_per_N": 4.8, "largest_thickness_coupling_k2_percent": 0.0, "largest_shear_thickness_coupling_k2_percent": 0.0, "largest_clamped_film_e31f_C_per_m2": 0.04, "largest_harvesting_figure_GPa": 0.02, "e_C_per_m2": {"e15": -0.02, "e31": -0.03, "e33": 0.01}, "d_pC_per_N": {"d15": -0.9, "d31": -0.3, "d33": 0.3}, "elastic_constants_GPa": {"C11": 108, "C12": 49.3, "C13": 37.2, "C33": 124, "C44": 25.4}}, "ground_state": {"method": "r²SCAN", "program": "dft", "energy_above_hull_meV_per_atom": 0, "magnetic_order": "none"}, "notes_on_the_results": {"notes": ["The longitudinal e is largest in size along any direction 58° from c, at −0.03 C/m². Of that, +0.33 comes from the electrons with the atoms held, and −0.36 from the atoms' shifts, to which the vibration at 205 cm⁻¹ (53% Zn and 47% Se, by kinetic energy) gives −0.24.", "A plate's most nearly longitudinal thickness vibration has a coupling k² of under 0.1%, however the plate is cut. A shear thickness vibration's k² is under 0.1% in any cut.", "In a film that its substrate holds in the plane, the transverse coefficient e₃₁,f, which is the charge on its faces for a stretch in the plane, is up to 0.04 C/m² in size, with the film's normal along c. The harvesting figure e₃₁,f²/ε is under 0.1 GPa.", "In size, the largest longitudinal d is 0.4 pC/N, along any direction 59° from c. The largest voltage coefficient g of a plate with electrodes on its faces, which is d over the free crystal's permittivity, both along its normal, is 4.8 mV m/N, along any direction 59° from c. The largest shear coefficient of any cut is 0.9 pC/N in size, with the field along any direction normal to c, and the shear in a plane that contains the field. The hydrostatic coefficient, which is the polarisation that an equal pressure on all sides gives, is 0.3 pC/N in size. For a field along the polar axis, in whichever sense gives the larger result, the least of the three principal strain coefficients is −0.3 pC/N. That is no further from zero than its error of 0.8 pC/N, so its sign isn't settled.", "No total e here reaches 0.1 C/m², and two programs' values can differ by 0.02 C/m², so e and the figures that follow from it are rough."]}, "run_times": {"this_property": ["r²SCAN DFPT Γ-point phonons, permittivity and Born charges with their ground state (8 atoms, 98 k-points, 300-point k-mesh for the density and further k-points of its own for the field's response): 38 s on 16 vCPUs (AMD EPYC).", "r²SCAN single point with Berry-phase polarisation, 5 runs (8 atoms, 192 k-points): 9 to 23 s each on 4 vCPUs (Intel Xeon), summing to 73 s.", "Together these used 15 vCPU-minutes."]}}